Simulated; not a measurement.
{"formula": "Mo2Ga4Al3", "space_group": "C2/m", "property": "plasma frequency and Fermi velocity", "method": {"name": "r²SCAN", "program": "The DFT code and BoltzTraP2 26.3.1", "known_error": "In our tests on 28 metals, its plasma frequencies missed the measured ones by 13% in the median and were mostly too high, most of all in the magnets Fe and FeSn, at 1.7 and 2.6 times the measured."}, "notes": ["BoltzTraP2 interpolated the bands from 404 irreducible k-points. The sums over the Fermi surface are at 300 K, without spin–orbit coupling. The plasma frequency is Drude's, unscreened. All electrons are taken to have one mean free path λ, which isn't calculated. Correlations that make electrons heavier are left out."], "values": {"plasma_frequency_eV": 3.22, "rms_fermi_velocity_1e5_m_per_s": 3.98, "resistivity_times_mean_free_path_1e-16_ohm_m2": 20.2, "lowest_plasma_frequency_eV": 2.69, "highest_plasma_frequency_eV": 3.97, "resistivity_times_mean_free_path_along_best_axis_1e-16_ohm_m2": 13.5, "resistivity_times_mean_free_path_along_worst_axis_1e-16_ohm_m2": 27.7}, "structure": {"cell": {"a": 9.239, "b": 3.619, "c": 8.527, "beta": 109.65}, "sites": [["Mo", "4i", 0.3506, 0, 0.7839], ["Ga", "4i", 0.0195, 0, 0.6716], ["Ga", "4i", 0.3243, 0, 0.1103], ["Al", "2a", 0, 0, 0], ["Al", "4i", 0.3279, 0, 0.4489]], "relaxed_in": "r²SCAN", "starting_structure": "a calculated one from the Alexandria database"}, "ground_state": {"method": "r²SCAN", "program": "dft", "energy_above_hull_meV_per_atom": 87, "magnetic_order": "none"}, "notes_on_the_results": {"notes": ["The plasma frequency is 3.97 eV at 14° from [10−1], 2.85 along b and 2.69 at 9° from [101], with a root mean square of 3.22. On their own k-mesh, these sums have 0.37 states per eV and atom at the Fermi level.", "The resistivity times λ is 13.5 × 10⁻¹⁶ Ω m² at 16° from [10−1], 26.1 along b and 27.7 at 11° from [101], with a harmonic mean of 20.2."]}, "run_times": {"this_property": ["r²SCAN single point with band energies, 3 runs (9 atoms, 384 k-points): from 10 s (bands at 404 k-points) to 14 s (bands at 320 k-points) on 16 vCPUs (AMD EPYC), summing to 36 s.", "BoltzTraP2, band interpolation and Boltzmann transport, 2 runs (9 atoms, 3 bands): 5 s (184 irreducible k-points) and 5 s (404 irreducible k-points) on 4 vCPUs (AMD EPYC).", "Together these used 10 vCPU-minutes."]}}